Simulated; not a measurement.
{"formula": "Mg14ZnFeO16", "space_group": "P4/mmm", "property": "band gap", "method": {"name": "HSE06, without phonons or spin–orbit coupling", "program": "dft", "known_error": "In our tests on 44 magnetic insulators of 3d metals, HSE06 missed the measured gap, mostly an edge of absorption, by 0.7 eV on average, and was usually too wide."}, "notes": ["Excitations within a partly filled d shell can absorb light far below this gap.", "The remaining notes are on the crystal's structure and ground state.", "r²SCAN+U can choose the wrong magnetic order, or give one to a crystal that really has none."], "caution": "Some of these results are doubtful; see the notes after them.", "values": {"band_gap_eV": 3.58, "gap_type": null, "least_direct_gap_eV": null, "sizes_of_the_largest_moments_within_atomic_spheres_μB": {"Fe": 3.44}}, "structure": {"cell": {"a": 8.453, "c": 4.204}, "sites": [["Mg", "2e", 0, 0.5, 0.5], ["Mg", "4k", 0.25, 0.25, 0.5], ["Mg", "4l", 0.2496, 0, 0], ["Mg", "4n", 0.2472, 0.5, 0], ["Zn", "1b", 0, 0, 0.5], ["Fe", "1d", 0.5, 0.5, 0.5], ["O", "1a", 0, 0, 0], ["O", "1c", 0.5, 0.5, 0], ["O", "2f", 0, 0.5, 0], ["O", "4j", 0.2502, 0.2502, 0], ["O", "4m", 0.2523, 0, 0.5], ["O", "4o", 0.244, 0.5, 0.5]], "relaxed_in": "r²SCAN+U (U = 2.5 eV on Fe)", "starting_structure": "a calculated one from the Materials Project"}, "ground_state": {"method": "r²SCAN+U", "program": "dft", "energy_above_hull_meV_per_atom": 10, "band_gap_eV": 3.19, "magnetic_order": "antiferromagnetic"}, "notes_on_the_results": {"notes": ["Those differ slightly, which adds to the error of any difference between the runs, and can by itself fail a check.", "Whether the gap is direct is left open, since the calculated cell, of 64 atoms, is nearly 32 copies of a smaller one, whose bands it folds together.", "The remaining notes are on the crystal's structure and ground state.", "The lowest calculated mixture of competing phases rests on the fitted energy of Fe, with which that metal's compounds are usually off by 0.1 eV for each of its atoms, and seldom by over 0.3. Alloys and other metal-rich compounds of Fe are left out in r²SCAN+U, and one of them might lower the mixture."]}, "run_times": {"this_property": ["HSE06 single point with band energies, 2 runs (64 atoms, 8 k-points, bands at 3 k-points, spin-polarised): 63 to 69 s each on 32 vCPUs.", "PBEsol+U single point (64 atoms, 4 k-points, spin-polarised): 23 s on 4 vCPUs (AMD EPYC).", "PBEsol+U search for the lowest filling of the orbitals (64 atoms, 4 k-points, spin-polarised, light settings): 43 s on 16 vCPUs (AMD EPYC).", "PBEsol+U single point (64 atoms, 4 k-points, spin-polarised): 18 s on 4 vCPUs (AMD EPYC).", "Together these used 85 vCPU-minutes."]}}